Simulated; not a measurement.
{"series": "A radical breaks one of a surface atom's bonds (the etchant: H; the surface: Si₀.₅Ge₀.₅(100)-(2×1), with one X on each dimer atom; the site: atom 50, (*Si)₂(*SiX)GeX; the bond: to *SiX (a dimer bond); the atom's end groups: X; the atom's bonds to the solid: 3; the atom that the radical attacks: the reacting one)", "what_changes": "the halogen X", "about": "These values are gathered from the members' own records, and the series may have further members that aren't given here. A pair of members is compared in the methods that have both. The methods disagree on it if two put it in opposite orders, each by more than any stated margin, and it's otherwise too close to tell if one is within that margin. Signs are counted likewise. A percentage is null where the mean size is within the margin. Agreement between methods doesn't show that they're right.", "quantities": [{"quantity": "the reaction energy, in eV", "methods_and_checks": [{"for": ["F"], "about": "Plane-wave PAW DFT on slabs in the DFT code, with no zero-point terms. A learned potential proposed the structures, r²SCAN+rVV10 converged them, and any other method is a single point on those. For five abstractions of H from silanes and germane by H or Br atoms in the gas, whose measured activation energies are 0.03 to 0.22 eV, r²SCAN+rVV10 and HSE06-D3(BJ) gave no barrier, and CCSD(T) on r²SCAN+rVV10's paths was 67% too low, so all missed our mark. The highest step of one atom's removal didn't predict the measured activation energies of eight whole etches of Si and SiO₂, and missed our mark. Three of those, all by halogens or their atoms, had a stage for which no path to a stable product was found, and the other five were off by 0.8 eV on average (about 80%). RPBE has no dispersion term, so can put a state that dispersion binds, as it does a large adsorbed molecule, far too high. The methods' agreement is therefore also counted without it. A value “on a cluster” is a hybrid's on the slab, corrected to the named method on a cluster that is cut from it, and so isn't independent of that hybrid's."}, {"for": ["Cl"], "about": "Plane-wave PAW DFT on slabs in the DFT code, with no zero-point terms. A learned potential proposed the structures, r²SCAN+rVV10 converged them, and any other method is a single point on those. For five abstractions of H from silanes and germane by H or Br atoms in the gas, whose measured activation energies are 0.03 to 0.22 eV, r²SCAN+rVV10 and HSE06-D3(BJ) gave no barrier, and CCSD(T) on r²SCAN+rVV10's paths was 67% too low, so all missed our mark. The highest step of one atom's removal didn't predict the measured activation energies of eight whole etches of Si and SiO₂, and missed our mark. Three of those, all by halogens or their atoms, had a stage for which no path to a stable product was found, and the other five were off by 0.8 eV on average (about 80%). RPBE has no dispersion term, so can put a state that dispersion binds, as it does a large adsorbed molecule, far too high. The methods' agreement is therefore also counted without it."}], "members": [{"member": "F", "note": "Its own record lists a doubt. A search for the etchant's first reaction there has a record of its own.", "r²SCAN+rVV10": -1.44, "HSE06-D3(BJ)": -1.33, "rev-vdW-DF2": -1.48, "RPBE": -1.09, "ωB97M-V on a cluster": -1.35}, {"member": "Cl", "note": "Its own record lists a doubt. A search for the etchant's first reaction there has a record of its own. It's to the lowest product found.", "r²SCAN+rVV10": -1.15, "HSE06-D3(BJ)": -1.09, "rev-vdW-DF2": -1.23, "RPBE": -0.84}], "agreement": {"margin": 0.03, "all methods but RPBE and ωB97M-V on a cluster": {"on_each_member's_sign": {"agree": 2, "disagree": 0}, "on_each_pair's_order": {"agree": 1, "disagree": 0}}, "all methods": {"on_each_member's_sign": {"agree": 2, "disagree": 0}, "on_each_pair's_order": {"agree": 1, "disagree": 0}}, "HSE06-D3(BJ) against r²SCAN+rVV10": {"on_each_member's_sign": {"agree": 2, "disagree": 0}, "on_each_pair's_order": {"agree": 1, "disagree": 0}, "mean_difference": 0.085, "mean_absolute_difference_as_percent_of_the_mean_size": 6.6, "mean_absolute_difference_in_changes_between_members_as_percent_of_their_mean_size": 17.2}, "rev-vdW-DF2 against r²SCAN+rVV10": {"on_each_member's_sign": {"agree": 2, "disagree": 0}, "on_each_pair's_order": {"agree": 1, "disagree": 0}, "mean_difference": -0.06, "mean_absolute_difference_as_percent_of_the_mean_size": 4.6, "mean_absolute_difference_in_changes_between_members_as_percent_of_their_mean_size": 13.8}, "RPBE against r²SCAN+rVV10": {"on_each_member's_sign": {"agree": 2, "disagree": 0}, "on_each_pair's_order": {"agree": 1, "disagree": 0}, "mean_difference": 0.33, "mean_absolute_difference_as_percent_of_the_mean_size": 25.5, "mean_absolute_difference_in_changes_between_members_as_percent_of_their_mean_size": 13.8}}}]}